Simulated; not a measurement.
{"formula": "Zn2SiO5", "space_group": "Imm2", "property": "band gap under pressure", "method": {"name": "r²SCAN, from cells of slightly less and more volume with the shape and atoms relaxed, at 0 K", "program": "dft", "known_error": "In our tests of r²SCAN on nine mostly stiff crystals without moments, the gap's dE/d ln V was on average 1.0 eV from the measured one and its dE/dP 7 meV per GPa, though a soft crystal's error per GPa can be many times that."}, "notes": ["The remaining notes are on the crystal's structure and ground state.", "The gap in r²SCAN is typically 20 to 30% too narrow, by our tests."], "structure": {"cell": {"a": 7.686, "b": 11.125, "c": 5.078}, "sites": [["Zn", "8e", 0.2222, 0.1541, 0], ["Si", "4d", 0, 0.1376, 0.488], ["O", "2a", 0, 0, 0.3782], ["O", "2b", 0, 0.5, 0.629], ["O", "4c", 0.3471, 0, 0.9613], ["O", "4d", 0, 0.1431, 0.8072], ["O", "8e", 0.1733, 0.1996, 0.3665]], "relaxed_in": "r²SCAN", "starting_structure": "a calculated one from the Alexandria database"}, "values": {"gap_slope_with_pressure_meV_per_GPa": 60.5, "gap_slope_with_log_volume_eV": -6.06, "least_direct_gap_slope_with_log_volume_eV": -6.13, "hydrostatic_bulk_modulus_GPa": 100}, "ground_state": {"method": "r²SCAN", "program": "dft", "energy_above_hull_meV_per_atom": 115, "band_gap_eV": 2.93, "magnetic_order": "none"}, "notes_on_the_results": {"notes": ["With 2% less and more volume (steps of 0.02 in ln V), and the shape and atoms relaxed, the pressure changes by +2.07 and −1.94 GPa, which is a bulk modulus of 100 GPa. Each 1% of volume changes a by 0.31%, b by 0.22% and c by 0.47%.", "The r²SCAN gap changes by +119 meV when squeezed and by −123 meV when stretched, so dE/d ln V is −6.06 eV and dE/dP is 60.5 meV per GPa.", "The least direct gap changes by +121 meV when squeezed and by −125 meV when stretched, so its dE/d ln V is −6.13 eV and its dE/dP is 61.2 meV per GPa."]}, "run_times": {"this_property": ["r²SCAN relaxation in a fixed cell, 6 runs (16 atoms, 192 k-points): from 13 s (2 steps) to 25 s (6 steps) on 16 vCPUs (AMD EPYC), summing to 1.7 min.", "r²SCAN single point with band energies, 3 runs (16 atoms, 45 k-points, bands at 36 k-points): 21 to 24 s each on 4 vCPUs (AMD EPYC), summing to 69 s.", "Together these used 32 vCPU-minutes."]}}